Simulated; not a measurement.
{"material": "Ni₃Sn₄ on c-BN(001)", "family": "contacts to nitride semiconductors", "design": {"semiconductor": "c-BN", "face": "(001)", "contact": "Ni3Sn4"}, "name": "Ni₃Sn₄ on c-BN(001)", "semiconductor": "c-BN", "semiconductor_face": "(001)", "contact": "Ni3Sn4", "contact_structure": "relaxed from COD 2106093", "contact_space_group": "C2/m", "spin": "none, so any magnetic order is left out", "terminating_element": null, "segregated_element": null, "method": "Periodic cells of alternating semiconductor and contact, each with two interfaces and its own orientation of the contact, which takes the strain. The learned potential PET-MAD chose each cell's endings and arrangement. Our DFT code then relaxed all but the semiconductor's middle in r²SCAN (PAW, 480 eV). A barrier joins r²SCAN's Fermi level to the bulk's HSE06 band edges through the electrostatic potential in that middle, with spin–orbit coupling in the valence edge. It and the interface energy are means of the cell's two interfaces. The interface energy is against the bulk semiconductor and the strained contact, whose strain energy is the learned potential's, at the chemical potentials given, which are in the middle of any range that is left free, and against the pure element for any added atoms. That with no reservoir has each cell at the potentials that favour it least, of those that the two crystals allow. A relaxation has settled once its forces are under 0.12 eV/Å and the next step promises under 0.03 eV, or once they are under 0.35 eV/Å and two steps have gained under 0.03 eV.", "check_against_measurements": {"summary": "This method failed its comparison with measurements on such contacts. Against published electron barriers of 13 contacts on GaN and AlN, it was 1.16 eV off (root mean square), though studies of n-type and p-type layers differ by more than that among themselves. Within one study, the difference between two contacts was 1.00 eV off, which is worse than the 0.42 eV of predicting none. AlGaN₂, BN, most compounds and interface energies are unchecked. That comparison came before the search was made to favour stoichiometric faces, and a rerun of most of its cases was still worse than predicting none. The calculated gaps of GaN and AlN are 3.15 and 5.61 eV, against a measured 3.43 (Liu et al., MRS Proceedings) and 6.02 (Physical Review B 82, 075208, 2010). So these values are this method's, and aren't known to be a real contact's.", "properties": {}}, "notes": ["with one cell, the barrier is that of the arrangement found, and another search could give a different one", "every interface is clean and at 0 K; the search lets the outer 3 to 4 Å of each crystal mix, which for a reactive metal can take up most or all of the contact, as that may be only 11 Å thick", "the search is short and can miss the lowest arrangement, and the barriers have no image lowering or band bending", "the k-mesh is shifted to leave out the zone's centre, so states at a band's very edge aren't sampled; a negative barrier means that the Fermi level lies in the band, and its size is rough", "VASP supplied the band edges' small steps from the k-mesh to the true extrema, and the spin–orbit shift", "in choosing the cells, any more or less N than a stoichiometric face has was priced at whichever end of the semiconductor's range of chemical potentials favours it least"], "electron_barrier_eV": 3.26, "hole_barrier_eV": 2.52, "hse06_band_gap_eV": 5.78, "interface_energy_J_per_m2": 4.67, "interface_energy_with_no_reservoir_J_per_m2": 4.86, "values_are": "means over the cells", "cells_without_a_result": 0, "barrier_standard_error_eV": 0.45, "barrier_standard_error_is": "from the difference between a cell's two interfaces", "chemical_potentials_against_the_elements_eV": {"B": -1.32, "N": -1.32, "Ni": -0.29, "Sn": -0.21}, "cells": [{"contact_face": "(100)", "contact_strains_percent": [-1.8, -5.5], "area_angstrom2": 39.2, "formula": "B57N57Ni16Sn17", "electron_barrier_eV": 3.26, "hole_barrier_eV": 2.52, "interface_energy_J_per_m2": 4.67, "rough_electron_barriers_at_the_semiconductors_upper_and_lower_faces_from_the_field_in_its_middle_eV": [3.71, 2.81], "k_mesh": [6, 4, 1], "largest_force_eV_per_angstrom": 0.323, "relaxation_settled": true, "thickest_mixed_layer_angstrom": 0.0, "contact_atoms": 33, "contact_atoms_over_3.6_angstrom_from_the_semiconductors": 18, "structure_from_the_learned_potential": {"lattice_angstrom": [[5.11, 0.0, 0.0], [0.0, 7.665, 0.0], [-0.351, 2.008, 31.674]], "species": ["Sn", "Sn", "Sn", "Ni", "Sn", "Ni", "Ni", "N", "N", "N", "B", "B", "B", "B", "B", "B", "N", "N", "N", "N", "N", "N", "B", "B", "B", "B", "B", "B", "N", "N", "N", "N", "N", "N", "B", "B", "B", "B", "B", "B", "N", "N", "N", "N", "N", "N", "B", "B", "B", "B", "B", "B", "N", "N", "N", "N", "N", "N", "B", "B", "B", "B", "B", "B", "N", "N", "N", "N", "N", "N", "B", "B", "B", "B", "B", "B", "N", "N", "N", "N", "N", "N", "B", "B", "B", "B", "B", "B", "N", "N", "N", "N", "N", "N", "B", "B", "B", "B", "B", "B", "N", "N", "N", "N", "N", "N", "B", "B", "B", "B", "B", "B", "N", "N", "N", "N", "N", "N", "B", "B", "B", "Ni", "Ni", "Sn", "Ni", "Ni", "Ni", "Sn", "Sn", "Sn", "Sn", "Ni", "Ni", "Sn", "Sn", "Sn", "Sn", "Ni", "Ni", "Ni", "Ni", "Sn", "Sn", "Sn", "Sn", "Ni", "Ni"], "cartesian_positions_angstrom": [[4.84, 5.941, -12.81], [4.956, 2.283, -12.805], [2.524, 0.283, -11.437], [5.092, 0.151, -11.268], [2.418, 4.369, -11.216], [5.051, 4.38, -10.685], [3.754, 2.36, -10.589], [5.092, 6.284, -9.96], [2.531, 6.302, -9.966], [0.025, 1.322, -9.821], [3.815, 6.334, -9.137], [1.259, 6.355, -9.133], [4.158, 3.814, -8.927], [0.932, 3.865, -8.922], [4.009, 1.267, -8.883], [1.071, 1.316, -8.869], [1.285, 0.008, -8.151], [3.803, 7.643, -8.145], [3.81, 5.086, -8.135], [1.298, 2.588, -8.127], [1.27, 5.109, -8.124], [3.843, 2.552, -8.072], [2.546, 5.094, -7.227], [2.548, 7.658, -7.23], [5.098, 7.641, -7.214], [5.096, 5.126, -7.2], [2.556, 2.575, -7.185], [5.116, 2.56, -7.13], [2.546, 6.383, -6.331], [5.1, 6.389, -6.319], [2.55, 1.273, -6.318], [5.111, 1.263, -6.304], [2.55, 3.84, -6.305], [0.0, 3.843, -6.298], [1.272, 6.388, -5.413], [3.823, 6.386, -5.412], [1.282, 1.269, -5.399], [3.824, 1.268, -5.402], [3.825, 3.84, -5.396], [1.28, 3.839, -5.396], [1.277, 7.661, -4.506], [3.824, 7.661, -4.506], [1.277, 5.114, -4.508], [3.83, 2.549, -4.509], [3.827, 5.115, -4.508], [1.279, 2.552, -4.514], [2.55, 0.0, -3.599], [2.551, 2.554, -3.605], [2.554, 5.111, -3.606], [5.108, -0.004, -3.604], [5.114, 2.554, -3.609], [5.107, 5.117, -3.61], [2.555, 1.278, -2.71], [2.555, 3.832, -2.71], [2.555, 6.387, -2.71], [5.11, 1.278, -2.71], [5.11, 3.832, -2.71], [5.11, 6.387, -2.71], [3.832, 6.387, -1.807], [3.832, 1.278, -1.807], [3.832, 3.832, -1.807], [1.278, 6.387, -1.807], [1.278, 1.278, -1.807], [1.278, 3.832, -1.807], [3.832, 7.665, -0.903], [3.832, 2.555, -0.903], [3.832, 5.11, -0.903], [1.278, 7.665, -0.903], [1.278, 2.555, -0.903], [1.278, 5.11, -0.903], [0.0, 5.11, 0.0], [0.0, 0.0, 0.0], [0.0, 2.555, 0.0], [2.555, 5.11, 0.0], [2.555, 0.0, 0.0], [2.555, 2.555, 0.0], [0.0, 6.387, 0.903], [0.0, 1.278, 0.903], [0.0, 3.832, 0.903], [2.555, 6.387, 0.903], [2.555, 1.278, 0.903], [2.555, 3.832, 0.903], [1.278, 3.832, 1.807], [1.278, 6.387, 1.807], [1.278, 1.278, 1.807], [3.832, 3.832, 1.807], [3.832, 6.387, 1.807], [3.832, 1.278, 1.807], [1.278, 5.11, 2.71], [1.278, 7.665, 2.71], [1.278, 2.555, 2.71], [3.832, 5.11, 2.71], [3.832, 7.665, 2.71], [3.832, 2.555, 2.71], [2.558, 2.557, 3.613], [2.558, 5.1, 3.605], [2.559, 0.007, 3.601], [-0.002, 2.559, 3.618], [-0.003, 5.101, 3.606], [-0.002, 0.012, 3.612], [2.558, 6.396, 4.493], [5.108, 6.389, 4.505], [2.549, 3.832, 4.503], [2.561, 1.27, 4.51], [5.102, 3.834, 4.518], [5.107, 1.283, 4.528], [1.273, 6.374, 5.361], [3.839, 6.366, 5.387], [1.296, 1.302, 5.426], [1.268, 3.823, 5.434], [3.822, 1.297, 5.445], [3.828, 3.827, 5.449], [1.32, 2.56, 6.274], [1.31, 5.127, 6.269], [3.793, 2.55, 6.298], [3.788, 5.125, 6.299], [1.292, 7.661, 6.301], [3.837, 7.652, 6.37], [2.542, 5.342, 7.038], [2.541, 7.367, 7.12], [0.044, 7.521, 7.201], [0.022, 5.468, 7.672], [2.552, 2.701, 7.763], [0.009, 2.459, 7.959], [2.126, 6.238, 8.696], [0.428, 0.294, 9.127], [1.009, 4.121, 9.521], [3.504, 4.356, 9.692], [3.131, 0.651, 9.667], [0.918, 6.185, 11.005], [0.975, 2.238, 11.143], [4.596, 0.398, 11.861], [4.683, 4.229, 11.925], [3.227, 6.14, 12.803], [3.281, 2.333, 12.85], [0.913, 0.4, 13.98], [0.945, 4.238, 14.014], [3.492, 0.397, 14.556], [3.511, 4.246, 14.581], [2.035, 6.15, 15.39], [2.023, 2.324, 15.387], [4.608, 6.15, 15.968], [4.59, 2.324, 15.97], [2.245, 0.41, 17.096], [2.266, 4.231, 17.159], [0.846, 2.267, 18.079], [0.909, 6.185, 18.091]]}, "structure_relaxed_in_r2scan": {"lattice_angstrom": [[5.11, 0.0, 0.0], [0.0, 7.665, 0.0], [-0.258, 1.994, 31.712]], "species": ["Sn", "Sn", "Sn", "Ni", "Sn", "Ni", "Ni", "N", "N", "N", "B", "B", "B", "B", "B", "B", "N", "N", "N", "N", "N", "N", "B", "B", "B", "B", "B", "B", "N", "N", "N", "N", "N", "N", "B", "B", "B", "B", "B", "B", "N", "N", "N", "N", "N", "N", "B", "B", "B", "B", "B", "B", "N", "N", "N", "N", "N", "N", "B", "B", "B", "B", "B", "B", "N", "N", "N", "N", "N", "N", "B", "B", "B", "B", "B", "B", "N", "N", "N", "N", "N", "N", "B", "B", "B", "B", "B", "B", "N", "N", "N", "N", "N", "N", "B", "B", "B", "B", "B", "B", "N", "N", "N", "N", "N", "N", "B", "B", "B", "B", "B", "B", "N", "N", "N", "N", "N", "N", "B", "B", "B", "Ni", "Ni", "Sn", "Ni", "Ni", "Ni", "Sn", "Sn", "Sn", "Sn", "Ni", "Ni", "Sn", "Sn", "Sn", "Sn", "Ni", "Ni", "Ni", "Ni", "Sn", "Sn", "Sn", "Sn", "Ni", "Ni"], "cartesian_positions_angstrom": [[4.786, 5.928, -12.83], [4.937, 2.272, -12.808], [2.493, 0.291, -11.433], [5.084, 0.11, -11.228], [2.409, 4.346, -11.157], [5.042, 4.361, -10.627], [3.741, 2.328, -10.614], [5.086, 6.261, -9.954], [2.526, 6.318, -9.979], [0.044, 1.323, -9.815], [3.809, 6.336, -9.142], [1.258, 6.354, -9.136], [3.986, 3.803, -8.979], [1.123, 3.87, -8.998], [3.977, 1.273, -8.919], [1.107, 1.32, -8.898], [1.29, 0.011, -8.153], [3.806, 7.652, -8.151], [3.811, 5.076, -8.136], [1.304, 2.588, -8.127], [1.27, 5.104, -8.118], [3.854, 2.561, -8.066], [2.547, 5.096, -7.226], [2.55, 7.659, -7.241], [5.1, 7.643, -7.234], [5.1, 5.114, -7.226], [2.566, 2.574, -7.194], [5.119, 2.566, -7.154], [2.552, 6.386, -6.323], [5.102, 6.382, -6.32], [2.555, 1.278, -6.315], [5.116, 1.266, -6.304], [2.555, 3.835, -6.297], [0.004, 3.846, -6.294], [1.279, 6.388, -5.415], [3.823, 6.389, -5.413], [1.284, 1.276, -5.403], [3.829, 1.27, -5.402], [3.83, 3.836, -5.398], [1.281, 3.836, -5.399], [1.275, 7.666, -4.513], [3.832, 7.661, -4.51], [1.278, 5.111, -4.511], [3.838, 2.552, -4.505], [3.829, 5.114, -4.509], [1.279, 2.556, -4.509], [2.553, -0.001, -3.607], [2.554, 2.554, -3.604], [2.553, 5.112, -3.601], [5.108, -0.001, -3.604], [5.117, 2.554, -3.599], [5.11, 5.112, -3.603], [2.555, 1.278, -2.71], [2.555, 3.832, -2.71], [2.555, 6.387, -2.71], [5.11, 1.278, -2.71], [5.11, 3.832, -2.71], [5.11, 6.387, -2.71], [3.832, 6.387, -1.807], [3.832, 1.278, -1.807], [3.832, 3.832, -1.807], [1.278, 6.387, -1.807], [1.278, 1.278, -1.807], [1.278, 3.832, -1.807], [3.832, 7.665, -0.903], [3.832, 2.555, -0.903], [3.832, 5.11, -0.903], [1.278, 7.665, -0.903], [1.278, 2.555, -0.903], [1.278, 5.11, -0.903], [0.0, 5.11, 0.0], [0.0, 0.0, 0.0], [0.0, 2.555, 0.0], [2.555, 5.11, 0.0], [2.555, 0.0, 0.0], [2.555, 2.555, 0.0], [0.0, 6.387, 0.903], [0.0, 1.278, 0.903], [0.0, 3.832, 0.903], [2.555, 6.387, 0.903], [2.555, 1.278, 0.903], [2.555, 3.832, 0.903], [1.278, 3.832, 1.807], [1.278, 6.387, 1.807], [1.278, 1.278, 1.807], [3.832, 3.832, 1.807], [3.832, 6.387, 1.807], [3.832, 1.278, 1.807], [1.278, 5.11, 2.71], [1.278, 7.665, 2.71], [1.278, 2.555, 2.71], [3.832, 5.11, 2.71], [3.832, 7.665, 2.71], [3.832, 2.555, 2.71], [2.558, 2.554, 3.618], [2.557, 5.097, 3.603], [2.558, 0.007, 3.605], [-0.004, 2.561, 3.618], [-0.003, 5.103, 3.613], [-0.003, 0.015, 3.616], [2.552, 6.39, 4.486], [5.104, 6.394, 4.505], [2.557, 3.836, 4.507], [2.563, 1.266, 4.513], [5.104, 3.831, 4.518], [5.104, 1.29, 4.532], [1.267, 6.373, 5.365], [3.835, 6.373, 5.389], [1.3, 1.303, 5.427], [1.268, 3.818, 5.434], [3.816, 1.3, 5.452], [3.829, 3.824, 5.453], [1.309, 2.562, 6.276], [1.312, 5.121, 6.266], [3.796, 2.55, 6.316], [3.784, 5.124, 6.3], [1.288, 7.658, 6.305], [3.829, 7.654, 6.36], [2.532, 5.301, 7.034], [2.54, 7.387, 7.118], [0.036, 7.498, 7.203], [0.03, 5.455, 7.679], [2.53, 2.769, 7.726], [0.016, 2.39, 7.991], [2.174, 6.234, 8.681], [0.38, 0.192, 9.15], [1.04, 4.097, 9.498], [3.548, 4.346, 9.709], [3.116, 0.659, 9.7], [0.965, 6.149, 11.041], [0.984, 2.226, 11.154], [4.619, 0.373, 11.891], [4.713, 4.201, 11.957], [3.252, 6.125, 12.811], [3.298, 2.302, 12.878], [0.946, 0.374, 14.021], [0.982, 4.217, 14.046], [3.523, 0.374, 14.584], [3.55, 4.238, 14.569], [2.077, 6.117, 15.446], [2.071, 2.319, 15.441], [4.652, 6.127, 16.003], [4.636, 2.306, 15.99], [2.296, 0.397, 17.123], [2.338, 4.2, 17.214], [0.895, 2.241, 18.108], [0.986, 6.16, 18.129]]}}], "notes_on_the_results": {"notes": ["the search could add or remove atoms at the chemical potentials given, as if from a reservoir, and the interface energy includes what that gained; had the two crystals been their only source, with pure elements left over, the same cells would give 4.86 J/m², or less if those elements reacted in turn"]}, "run_times": ["structure search with the learned potential PET-MAD (147 atoms): 1,337 s on 16 vCPUs (AMD EPYC).", "r²SCAN relaxation in our DFT code (147 atoms): 273 s on 16 vCPUs (Intel Xeon).", "r²SCAN single point in our DFT code (147 atoms): 1,193 s on 16 vCPUs (Intel Xeon)."]}